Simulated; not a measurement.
{"formula": "Sr5Zn3", "space_group": "P4/mmm", "property": "electron–phonon coupling and superconductivity", "method": {"name": "Harmonic phonons and their coupling to the electrons by linear response in r²SCAN, without spin–orbit coupling, and then the isotropic Eliashberg equations, with an assumed μ* of 0.13, the conventional value (arXiv:cond-mat/9604124), which we take at the phonons' root mean square energy", "program": "dft", "known_error": "In our tests on 39 superconductors it gave 0.3 to 5.5 times the measured transition temperature, and typically 1.3 times, on 20 its λ was typically 1.5 times the value inferred from experiment, and a few metals that hardly superconduct, or don't, got transitions of up to 12 K."}, "notes": ["The mesh of phonons stands for a supercell 12 Å wide. The electrons' smearing of 0.4 eV, with which the phonons were calculated, can hide a weak charge-density wave. For the sums over the Fermi surface, the phonons and their coupling were interpolated onto a much denser mesh.", "A transition temperature of zero means that none was found down to 0.1 K."], "caution": "Some of these results are doubtful; see the notes after them.", "values": {"electron_phonon_coupling_lambda": 0.29, "lambda_by_the_element_that_moves": {"Sr": 0.17, "Zn": 0.12}, "three_lowest_branches_share_of_lambda_percent": 20, "most_strongly_coupled_share_of_the_zone_that_gives_half_of_lambda_percent": 42, "superconducting_temperature_K": 0.0, "superconducting_temperature_at_other_mu_star_K": {"0.10": 0, "0.16": 0}, "superconducting_temperature_anisotropic_K": 0.0, "sommerfeld_coefficient_with_phonon_enhancement_mJ_per_K2_per_mol_of_formula_units": 17, "plasma_energy_eV": 3.8, "root_mean_square_fermi_speed_1e6_m_per_s": 0.52, "coupling_weighted_logarithmic_mean_phonon_energy_meV": 9.4, "coupling_weighted_root_mean_square_phonon_energy_meV": 10, "lambda_times_mean_square_phonon_energy_meV2": 33, "phonon_energy_below_which_half_of_lambda_lies_meV": 9.7, "highest_phonon_energy_meV": 15}, "structure": {"cell": {"a": 3.941, "c": 18.234}, "sites": [["Sr", "1a", 0, 0, 0], ["Sr", "2g", 0, 0, 0.2079], ["Sr", "2h", 0.5, 0.5, 0.3972], ["Zn", "1b", 0, 0, 0.5], ["Zn", "2h", 0.5, 0.5, 0.1078]], "relaxed_in": "r²SCAN", "starting_structure": "a calculated one from the Alexandria database"}, "ground_state": {"method": "r²SCAN", "program": "dft", "energy_above_hull_meV_per_atom": 12, "magnetic_order": "none"}, "notes_on_the_results": {"notes": ["With an eighth of the points on the mesh for the Fermi surface, λ comes out 1% higher. The full mesh's density of states is within 3% of the converged one. The phonons' own mesh wasn't refined. The phonons were calculated directly at none of the wavevectors that would double the primitive cell, so an instability there could be missed."]}, "run_times": {"this_property": ["r²SCAN single point (8 atoms, 32 k-points): 7 s on 4 vCPUs (Intel Xeon).", "r²SCAN relaxation (8 atoms, 128 k-points, 3 steps): 16 s on 4 vCPUs (Intel Xeon).", "r²SCAN relaxation (8 atoms, 324 k-points, 3 steps): 12 s on 16 vCPUs (Intel Xeon).", "r²SCAN DFPT electron–phonon coupling with its ground state, Boltzmann resistivity and Eliashberg equations (8 atoms, 243 k-points, 9-point q-mesh, 4,608-point fine k- and q-mesh): 15 min on 60 vCPUs (Intel Xeon).", "Together these used 15 vCPU-hours."]}}